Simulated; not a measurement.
{"formula": "MgZnSeS", "space_group": "P3m1", "property": "point defect", "of": {"defect": "Se vacancy"}, "method": {"name": "r²SCAN supercell at one k-point, searched from several starting structures in PBEsol, corrected for its size, and set against HSE06's band edges", "program": "VASP 6.6.1, with our DFT code for the band edges and the permittivity, and pydefect 0.10.1 for the correction", "known_error": "Seven anion vacancies' levels were 0.6 eV from measured ones on average; formation energies were 0.5 eV off for Schottky and Frenkel pairs, nearly all in halides, and a like calculation of neutral oxygen vacancies was 0.8 eV off."}, "notes": ["Charges from +2 to 0 were calculated, in a supercell of 48 atoms whose images lie 10.4 Å apart. There, at one mean-value k-point, away from Γ, VASP relaxed seven defect structures with PBEsol, and then, with r²SCAN, the best at each charge that the defect held. A relaxation stops, often at its first step in the second functional, once it is predicted to gain under 4 meV more in the first or 8 meV in the second, and that gain is counted. One that runs out of steps may have up to 50 meV left. The size correction (after Kumagai and Oba) uses a static permittivity of 7.8 to 8.2 by axis.", "The remaining notes are on the crystal's structure and ground state.", "The gap in r²SCAN is typically 20 to 30% too narrow, by our tests."], "caution": "Some of these results are doubtful; see the notes after them.", "structure": {"cell": {"a": 3.995, "c": 6.586}, "sites": [["Mg", "1a", 0, 0, 0], ["Zn", "1b", "1/3", "2/3", 0.4793], ["Se", "1b", "1/3", "2/3", 0.8512], ["S", "1a", 0, 0, 0.3727]], "relaxed_in": "r²SCAN", "starting_structure": "a calculated one from the Open Quantum Materials Database"}, "values": {"host_band_gap_eV": 2.86, "stable_charges": [2, 1, 0], "further_charges_may_be_stable": true, "transition_levels": [{"charges": "+2/+1", "above_valence_band_eV": 1.42, "below_conduction_band_eV": 1.44}, {"charges": "+1/0", "above_valence_band_eV": 1.68, "below_conduction_band_eV": 1.18}], "formation_energy_with_fermi_level_at_valence_band_top_eV": {"+2": -0.92, "+1": 0.5, "0": 2.18}, "formation_energy_with_fermi_level_in_mid_gap_eV": 1.93, "growth_for_these_energies": {"favours_the_defect": "most", "chemical_potentials_from_elements_at_0_K_eV": {"Se": -1.7}, "in_equilibrium_with": ["the phases into which the crystal would decompose, in its place", "elemental Zn", "solid ZnSe from the Materials Project"]}, "opposite_growth": {"chemical_potentials_from_elements_at_0_K_eV": {"Se": 0.0}, "in_equilibrium_with": ["the phases into which the crystal would decompose, in its place", "elemental Se"], "adds_to_formation_energy_eV": 1.7}, "unpaired_electrons": {"+2": 0, "+1": 1, "0": 0}, "capture_of_a_carrier": {"charge_before": 2, "captures": "electron", "zero_phonon_line_eV": 1.44, "relaxation_energy_eV": 1.26, "mean_phonon_energy_meV": 16, "huang_rhys_factor": 77.7, "classical_barrier_to_nonradiative_capture_eV": 0.01, "emission_peak_if_radiative_eV": null, "emission_width_at_300_K_eV": null}}, "ground_state": {"method": "r²SCAN", "program": "our DFT code", "energy_above_hull_meV_per_atom": 86, "magnetic_order": "none"}, "notes_on_the_results": {"notes": ["Aligned by the mean electrostatic potential, HSE06's valence-band top lies 0.37 eV below r²SCAN's, and its conduction-band bottom 0.18 eV above r²SCAN's, whose gap is 2.31 eV with the supercell's settings. Unless it is said below, a deep level stays put while those edges move, so its depth changes by that edge's shift.", "At a charge of +2, its nearest Zn (at first 2.45 Å away) moves about 0.7 Å outwards, and its 3 nearest Mg (at first 2.51 Å away) move about 0.45 Å outwards. At a charge of +1, with one unpaired electron, its nearest Zn (at first 2.45 Å away) moves about 0.65 Å outwards, and its 3 nearest Mg (at first 2.51 Å away) move about 0.15 Å inwards. At a charge of 0, its nearest Zn (at first 2.45 Å away) moves about 0.5 Å outwards, and its 3 nearest Mg (at first 2.51 Å away) move about 0.45 Å inwards.", "These energies put the crystal 86 meV per atom above its competing phases of other formulas, so it is taken as level with them, which narrows the chemical potentials' range or fixes them.", "At a charge of +2 the defect can capture an electron from the conduction-band bottom, which frees 1.44 eV. The atoms then move, by 5.7 amu^½ Å in mass-weighted distance, and give 1.26 eV to phonons, so the emission peaks at 0.18 eV. Of that relaxation, 0.14 eV is the correction for the cell's size, mostly for the ions' polarisation beyond it. The motion and its forces are only those within the cell. By the forces that set off that motion, the phonons' mean energy is 16 meV, and so the Huang–Rhys factor is 78. That makes the band 0.34 eV wide at half its height in the cold, and 0.61 eV at 300 K. The two states' parabolas cross 0.01 eV up, which is the classical barrier to capture without light. Any error in HSE06's gap passes into these energies. Stiff modes rule the phonons' mean energy, so the Huang–Rhys factor is a lower bound. By these energies so much of what the capture frees goes to phonons that it would hardly give light, so its peak and width are only for information. In our tests in GaN, this method's emission peaks were 0.15 to 0.9 eV too low.", "No run was made at a negative charge, since the search stops where PBEsol shows no level of the defect's own for more electrons, so such a state isn't ruled out.", "With the Fermi level less than 0.46 eV above the valence-band top its energy is below zero, so it would form until it had pushed the Fermi level back. No growth is in equilibrium with so unstable a crystal. Its own atoms' chemical potentials are on average 0.09 eV higher than those that are used, and one element's may be many times that, which would shift the formation energies, but not the levels.", "HSE06 often makes so wide a gap too narrow, by a few tenths of an eV or, in the widest, by over 2 eV, so levels may lie further from one edge or both than is given, and one just inside the true gap may be missed. The edges' error also passes into the formation energies of charged states, and of those with a shallow or localised carrier."]}, "run_times": {"this_property": ["Our DFT code, r²SCAN single point (4 atoms, 144 k-points): 6 s on 4 vCPUs (AMD EPYC).", "Our DFT code, HSE06 single point (4 atoms, 144 k-points): 11 s on 16 vCPUs (AMD EPYC).", "Our DFT code, r²SCAN single point with band energies (4 atoms, 243 k-points, bands at 4 k-points): 6 s on 4 vCPUs (AMD EPYC).", "Our DFT code, r²SCAN DFPT Γ-point phonons, permittivity and Born charges with their ground state (4 atoms, 196 k-points, further k-points of its own for the field's response): 20 s on 4 vCPUs (AMD EPYC).", "pydefect, finite-size charge corrections, 8 runs: 2 s each on 4 vCPUs (AMD EPYC), summing to 16 s.", "Its runs, timed or not, include those on the perfect crystal, and any on an element, but not those behind its hull of competing phases."]}}